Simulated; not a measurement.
{"formula": "GaGeI3", "space_group": "Cmcm", "property": "spin–orbit splittings at the band edges", "method": {"name": "r²SCAN with spin–orbit coupling", "program": "dft", "known_error": "In our tests on 11 semiconductors with no atom heavier than tellurium, r²SCAN's split-off energies were typically 5% under the measured ones (in Carrier and Wei, arXiv:cond-mat/0403409), while its gaps are usually too narrow, and its spin splittings have had only one test against measurement (Sakano et al., arXiv:1205.3005)."}, "notes": ["The bands, and so the gap, were made self-consistent with spin–orbit coupling, with no atom moved.", "The crystal has an inversion, which with time reversal keeps every level twofold, so no band's spins are split.", "Coordinates of k are in the reciprocal axes of the conventional cell.", "The remaining notes are on the crystal's structure and ground state.", "The gap of a halide in r²SCAN+rVV10 is typically 25 to 35% too narrow, by our tests."], "caution": "The crystal's structure or ground state is in some doubt; see the notes after the results.", "structure": {"cell": {"a": 4.308, "b": 14.09, "c": 11.082}, "sites": [["Ga", "4c", 0, 0.2539, 0.25], ["Ge", "4a", 0, 0, 0], ["I", "4c", 0, 0.9221, 0.25], ["I", "8f", 0, 0.3605, 0.5606]], "relaxed_in": "r²SCAN+rVV10", "starting_structure": "a guess, made by putting other elements into a known structure and scaling its cell"}, "values": {"r²SCAN_gap_without_the_coupling_eV": 1.82, "r²SCAN_gap_with_the_coupling_eV": 1.72, "valence_top_at": "near k = (0.21, 0, 0)", "conduction_bottom_at": "zone-boundary point k = (0, 1, 0)", "valence_spin_splitting_meV": 0, "valence_spin_splitting_coefficient_α_eV_Å": 0, "conduction_spin_splitting_meV": 0, "conduction_spin_splitting_coefficient_α_eV_Å": 0}, "ground_state": {"method": "r²SCAN+rVV10", "program": "dft", "energy_above_hull_meV_per_atom": 155, "magnetic_order": "none"}, "notes_on_the_results": {"notes": ["Without the coupling, neither edge is a threefold level that lies clear of the other bands, so no split-off energy is given.", "The remaining notes are on the crystal's structure and ground state.", "Another structure of this formula, one built by analogy in space group Pnma, lies 7 meV per atom below the crystal."]}, "run_times": {"this_property": ["r²SCAN single point, 2 runs (10 atoms): 4 s (24 k-points) and 6 s (108 k-points) on 4 vCPUs (AMD EPYC).", "r²SCAN single point with band energies, 2 runs (10 atoms, 24 k-points): 5 s (bands at 11 k-points) and 10 s (bands at 54 k-points) on 4 vCPUs (AMD EPYC).", "r²SCAN+SOC single point with band energies (10 atoms, 24 k-points, with a search for the band edges over many further k-points): 10 s on 16 vCPUs (AMD EPYC).", "Together these used 4.3 vCPU-minutes."]}}